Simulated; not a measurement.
{"formula": "Rb2BePo2", "space_group": "Ibam", "property": "refractive index and optical absorption", "method": {"name": "r²SCAN with spin–orbit coupling, by independent particles, with the shift that would give HSE06's gap without the coupling, and without excitons, local fields or phonons", "program": "dft", "known_error": "In our tests it missed 15 measured gaps of compounds of Tl, Pb or Bi by 0.4 eV on average, mostly too low, and eight refractive indices were 4% too high."}, "notes": ["Each transition is smeared by 0.1 eV, which limits how well an onset is placed.", "The remaining notes are on the crystal's structure and ground state.", "Nearly all the compounds of Po from which the hull is built are copies of like elements' compounds, so a missing competing phase is likelier than usual.", "Without spin–orbit coupling, the gap in r²SCAN+rVV10 of a compound of Pb, Bi or Po can be far wider than the real one, as it is in PbTe and Bi₂Te₃.", "With spin–orbit coupling a gap in r²SCAN+rVV10 is usually too narrow, so it needn't be nearer the real one than the gap without."], "caution": "Some of these results are doubtful; see the notes after them.", "structure": {"cell": {"a": 7.546, "b": 14.586, "c": 6.908}, "sites": [["Rb", "8j", 0.1759, 0.3578, 0], ["Be", "4a", 0, 0, 0.25], ["Po", "8j", 0.1745, 0.0993, 0]], "relaxed_in": "r²SCAN+rVV10", "starting_structure": "a guess, made by putting other elements into another crystal's structure, with its cell estimated from like compounds, by learned potentials and a fit to DFT's volumes"}, "values": {"refractive_index_at_long_wavelengths": 2.36, "electronic_permittivity": 5.57, "refractive_index_at_589_nm": 2.67, "refractive_index_at_589_nm_by_polarisation": {"along a": 2.59, "along b": 2.65, "along c": 2.76}, "birefringence_at_long_wavelengths": 0.15, "birefringence_at_589_nm": 0.172, "abbe_number": null, "onset_of_direct_absorption_at_1_per_μm_eV": 1.85, "onset_above_band_gap_eV": 0.09, "onset_of_direct_absorption_at_10_per_μm_eV": 2.78, "direct_absorption_at_589_nm_per_μm": 3.0, "efficiency_of_an_ideal_solar_cell_0.5_μm_thick_by_direct_absorption_percent": 25.2}, "ground_state": {"method": "r²SCAN+rVV10", "program": "dft", "energy_above_hull_meV_per_atom": 0, "magnetic_order": "none"}, "notes_on_the_results": {"notes": ["Every transition is moved up by 0.18 eV, which without the coupling would make the least direct gap 2.39 eV, as in HSE06. The coupling narrows r²SCAN's least direct gap by 0.63 eV, to 1.58 eV, which the shift makes 1.77 eV. It narrows r²SCAN's band gap by 0.54 eV, and the same change turns the 2.30 eV in HSE06 into 1.76 eV.", "The polarisations' onsets lie close together: their spread, from where one reaches 1 per μm to where all do, is 0.02 eV.", "Up to 9 eV, the mean ε₂, smoothed by 0.1 eV, has a peak of 7.4 at 4.1 eV.", "Light of 589 nm lies above the direct gap, so the index there is the real part of a complex one, which we haven't tested and which can change fast with the wavelength. The mean index rises by 0.1836 from 656 to 486 nm, for an Abbe number of 9.1, which doesn't count, since the crystal absorbs at or near those wavelengths.", "Sunlight (AM1.5G) offers 20.6 mA/cm² above the band gap of 1.76 eV, of which a film 500 nm thick on a mirror, with no reflection at its front, absorbs 18.7. With only the radiative loss of a perfect absorber with that gap, a film's efficiency would be 25.2%.", "Without the coupling, by the same functional and shift, absorption would reach 1 per μm at 2.46 eV, which is 0.16 eV above its band gap of 2.30 eV; the spread between polarisations would be 0.11 eV; the index at 589 nm would be 2.53; a film's efficiency would be 12.5%."]}, "run_times": {"this_property": ["r²SCAN single point, 2 runs (10 atoms): 15 s (32 k-points) and 30 s (120 k-points) on 4 vCPUs (Intel Xeon).", "r²SCAN single point with band energies, 2 runs (10 atoms, 32 k-points): 19 s (bands at 8 k-points) and 37 s (bands at 30 k-points) on 4 vCPUs (Intel Xeon).", "HSE06 single point with band energies (10 atoms, 32 k-points, bands at 6 k-points): 22 s on 16 vCPUs (AMD EPYC).", "r²SCAN+SOC single point with band energies (10 atoms, 32 k-points, with a search for the band edges over many further k-points): 5.4 min on 16 vCPUs (Intel Xeon).", "r²SCAN+SOC single point with independent-particle optics (10 atoms, 48 k-points, 1,296-point k-mesh for the optics, 130 empty bands): 82 min on 16 vCPUs (Intel Xeon).", "r²SCAN single point with independent-particle optics (10 atoms, 48 k-points, 1,296-point k-mesh for the optics, 65 empty bands): 3.1 min on 16 vCPUs (Intel Xeon).", "r²SCAN single point with independent-particle optics (10 atoms, 48 k-points, 65 empty bands, k·p interpolation between the k-points): 11 min on 4 vCPUs (Intel Xeon).", "Together these used 25 vCPU-hours."]}}